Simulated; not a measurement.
{"formula": "La3Mg4Zn4", "space_group": "Immm", "property": "plasma frequency and Fermi velocity", "method": {"name": "r²SCAN", "program": "The DFT code and BoltzTraP2 26.3.1", "known_error": "In our tests on 28 metals, its plasma frequencies missed the measured ones by 13% in the median and were mostly too high, most of all in the magnets Fe and FeSn, at 1.7 and 2.6 times the measured."}, "notes": ["BoltzTraP2 interpolated the bands from 7046 irreducible k-points. The sums over the Fermi surface are at 300 K, without spin–orbit coupling. The plasma frequency is Drude's, unscreened. All electrons are taken to have one mean free path λ, which isn't calculated. Correlations that make electrons heavier are left out.", "These are the figures of the magnetic order that is given, and can change much with that order.", "The remaining notes are on the crystal's structure and ground state.", "r²SCAN can give a metal moments that are too large, or that the real one lacks, and can choose the wrong order."], "structure": {"cell": {"a": 4.557, "b": 7.82, "c": 14.888}, "sites": [["La", "2a", 0, 0, 0], ["La", "4j", 0.5, 0, 0.3893], ["Mg", "8l", 0, 0.3088, 0.3233], ["Zn", "4h", 0, 0.1914, 0.5], ["Zn", "4i", 0, 0, 0.2269]], "relaxed_in": "r²SCAN", "starting_structure": "a calculated one from the Alexandria database"}, "values": {"plasma_frequency_eV": 2.45, "rms_fermi_velocity_1e5_m_per_s": 2.71, "resistivity_times_mean_free_path_1e-16_ohm_m2": 24.1, "lowest_plasma_frequency_eV": 1.81, "highest_plasma_frequency_eV": 2.98, "resistivity_times_mean_free_path_along_best_axis_1e-16_ohm_m2": 17.4, "resistivity_times_mean_free_path_along_worst_axis_1e-16_ohm_m2": 40.7}, "ground_state": {"method": "r²SCAN", "program": "dft", "energy_above_hull_meV_per_atom": 55, "magnetic_order": "antiferromagnetic"}, "notes_on_the_results": {"notes": ["The plasma frequency is 2.98 eV along a, 2.43 along c and 1.81 along b, with a root mean square of 2.45. On their own k-mesh, these sums have 0.76 states per eV and atom at the Fermi level.", "The resistivity times λ is 17.4 × 10⁻¹⁶ Ω m² along a, 23.6 along c and 40.7 along b, with a harmonic mean of 24.1."]}, "run_times": {"this_property": ["r²SCAN single point with band energies, 25 runs (22 atoms, 240 k-points, spin-polarised): from 1.8 min (bands at 51 k-points) to 9.3 min (bands at 320 k-points) on 16 vCPUs, summing to 98 min.", "BoltzTraP2, band interpolation and Boltzmann transport, 5 runs (22 atoms, 30 bands): from 4 s (51 irreducible k-points) to 33 s (2,245 irreducible k-points) on 4 vCPUs (AMD EPYC), summing to 56 s.", "BoltzTraP2, band interpolation and Boltzmann transport (22 atoms, 30 bands, 7,046 irreducible k-points): 2.5 min on 32 vCPUs (AMD EPYC).", "Together these used 27 vCPU-hours."]}}